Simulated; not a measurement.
{"subject": "Segregation of Ru in place of W to the coincidence interface of tetragonal WSi2(110) with Ta-terminated WC-type TaN(0001)", "series": ["Guests in place of W at the coincidence interface of tetragonal WSi2(110) with Ta-terminated WC-type TaN(0001), in which the guest changes", "Ru in place of W at the interfaces of WSi2 (C11b), in which the other material or the faces that meet changes"], "method": "Plane-wave PAW r²SCAN, at a cutoff of 510 eV, with no spin–orbit coupling, zero-point energy or entropy. The periodic cell has 135 sites and one guest for every 0.71 nm² of the interface, 9.0 Å from its images. Its size is fixed, and its second interface, whose atoms are held, is 13.7 Å away across the WSi2. The learned potential PET-MAD proposed forms at the interface from 45 starts. r²SCAN relaxed 7 of those forms, mostly the likeliest to be lowest. The perfect crystal, in a cell of 81 sites, was searched likewise. Throughout, the perfect crystal included, the guest replaces one W atom. It may prefer another sort of site, which isn't compared here. A guest beside a vacancy wasn't tried, and a large one may lie lower there. Nor was it tried on the sites of the TaN or inside that, where it may lie lower. Relaxations ran to 0.015 eV/Å, looser than the program's default, on 6 k-points with a Gaussian smearing of 0.25 eV. Each energy is a single point on 34 k-points, at a smearing of 0.15 eV, with a search for lower electronic states, extrapolated to no smearing. In those the program solves a few k-points and interpolates to the rest, which isn't its default, and the search's trials take a coarser mesh. The other cells' meshes are about as dense. The other methods are such single points on r²SCAN's lowest structures, scaled to their own volume of WSi2: PBEsol (480 eV, lengths × 0.9988) and RPBE (480 eV, lengths × 1.011). Neighbours are an element's atoms up to 1.25 times as far as its nearest. A segregation energy is a form's energy less that of the guest's lowest form in the perfect crystal, so a negative one means that the interface binds it. The perfect crystal's lowest form was also relaxed in r²SCAN in a cell of 432 sites. That changes its lowest energy by -0.08 eV in r²SCAN, -0.04 eV in PBEsol and -0.03 eV in RPBE, and the segregation energies count from there. Whether the guest would dissolve or precipitate isn't tested.", "known_errors": "In our tests on 6 cases at interfaces, twice the area moved the lowest segregation energy by 0.04 eV on average (8% of the mean size, and at most 0.11 eV), and the change in the work of separation by 0.07 eV on average (8% of the mean size, and at most 0.18 eV). Harder searches on other potentials found a form over 0.05 eV lower, in the bulk or at the interface, in none of 20 random cases, and on the faces in 4 of 20. None of those tests had a compound wire or SiO2. In MoSi2 and WSi2 a defect's energy can converge slowly with the cell's size. So a weak binding's sign may differ at a lower coverage. ", "lab_check": "Too few measurements could be compared to pass or fail our segregation energies at interfaces. Against the only one, a loosely measured enthalpy at Al's interface with Al₂O₃, r²SCAN bound the guest too weakly, by 57% of the measured size.", "clean_interface": {"method": "r²SCAN", "surface_cells_of_wire_and_partner": [4, 9], "angle_between_their_shortest_lattice_vectors_deg": 0.2, "wire_strain_percent": 0, "partner_principal_strains_percent": [3.1, 2.3], "wire_thickness_A": 13.7, "partner_thickness_A": 11.0, "wire_atoms_in_a_full_layer": 12, "wire_atoms_added_at_the_interface": 0, "wires_outer_layers": [{"atoms": 12, "spacing_from_the_partners_first_layer_A": 2.37}], "pairs_across_the_interface": {"Si-N": {"shortest_A": 3.71}, "Si-Ta": {"shortest_A": 2.53, "within_3.37_A": {"pairs_per_nm2": 26.8, "mean_A": 2.85}}, "W-N": {"shortest_A": 3.86}, "W-Ta": {"shortest_A": 2.58, "within_3.98_A": {"pairs_per_nm2": 24.0, "mean_A": 3.27}}}, "work_of_separation_J_m2": 4.76, "work_of_parting_one_layer_within_the_wire_J_m2": 4.04, "found_by": "learned potentials' searches over translations and the number of the wire's formula units, with the lowest forms relaxed in r²SCAN. The orientation and termination were chosen, and the interface was kept sharp."}, "in_the_perfect_crystal": [{"form": "in place of W", "r²SCAN": {"site_without_the_guest": {"neighbours": "10 Si at a mean 2.61 Å and 4 W at a mean 3.21 Å", "Voronoi_volume_A3": 13.4}, "guest_to_neighbours_A": {"Si": [2.62, 2.62, 2.62, 2.62, 2.62, 2.62, 2.62, 2.62, 2.62, 2.62], "W": [3.2, 3.2, 3.2, 3.2]}, "guest_Voronoi_volume_A3": 13.5, "largest_move_of_the_host_A": 0.01, "guest_Bader_charge_e": -0.66}}], "at_the_interface": [{"form": "in place of W, 1.2 Å from the plane (the roomiest site)", "such_places_per_nm2": 1.41, "r²SCAN": {"site_without_the_guest": {"neighbours": "8 Si at a mean 2.63 Å, 1 Ta at a mean 2.58 Å and 2 W at a mean 3.19 Å", "Voronoi_volume_A3": 14.4}, "guest_off_that_site_A": 0.46, "guest_to_neighbours_A": {"Si": [2.34, 2.35, 2.56, 2.58, 2.58, 2.6, 2.61, 2.62], "Ta": [2.69], "W": [2.97, 2.99]}, "guest_Voronoi_volume_A3": 12.8, "largest_move_of_the_host_A": 0.3, "guest_Bader_charge_e": -1.25, "segregation_energy_eV": -1.65}}, {"form": "in place of W, 1.2 Å from the plane", "such_places_per_nm2": 1.41, "r²SCAN": {"site_without_the_guest": {"neighbours": "8 Si at a mean 2.59 Å, 3 Ta at a mean 3.07 Å and 2 W at a mean 3.19 Å", "Voronoi_volume_A3": 14.2}, "guest_to_neighbours_A": {"Si": [2.47, 2.48, 2.48, 2.49, 2.52, 2.58, 2.64, 2.79], "Ta": [2.89, 3.12, 3.37], "W": [3.05, 3.08]}, "guest_Voronoi_volume_A3": 13.7, "largest_move_of_the_host_A": 0.2, "guest_Bader_charge_e": -0.95, "segregation_energy_eV": -0.81}}, {"form": "in place of W, 1.2 Å from the plane", "such_places_per_nm2": 1.41, "r²SCAN": {"site_without_the_guest": {"neighbours": "8 Si at a mean 2.62 Å, 3 Ta at a mean 3.01 Å and 2 W at a mean 3.21 Å", "Voronoi_volume_A3": 14.3}, "guest_to_neighbours_A": {"Si": [2.46, 2.47, 2.49, 2.49, 2.54, 2.66, 2.75, 2.76], "Ta": [2.95, 3.03, 3.25], "W": [3.09, 3.11]}, "guest_Voronoi_volume_A3": 13.8, "largest_move_of_the_host_A": 0.26, "guest_Bader_charge_e": -0.98, "segregation_energy_eV": -0.8}}, {"form": "in place of W, 1.2 Å from the plane", "such_places_per_nm2": 1.41, "r²SCAN": {"site_without_the_guest": {"neighbours": "8 Si at a mean 2.61 Å, 2 Ta at a mean 2.86 Å and 2 W at a mean 3.21 Å", "Voronoi_volume_A3": 14.3}, "guest_to_neighbours_A": {"Si": [2.47, 2.48, 2.48, 2.52, 2.53, 2.64, 2.7, 2.76], "Ta": [2.85, 3.12, 3.37], "W": [3.07, 3.12]}, "guest_Voronoi_volume_A3": 13.8, "largest_move_of_the_host_A": 0.27, "guest_Bader_charge_e": -0.96, "segregation_energy_eV": -0.62}}, {"form": "in place of W, 3.5 Å from the plane", "such_places_per_nm2": 1.41, "r²SCAN": {"site_without_the_guest": {"neighbours": "10 Si at a mean 2.62 Å and 4 W at a mean 3.18 Å", "Voronoi_volume_A3": 13.5}, "guest_to_neighbours_A": {"Si": [2.53, 2.54, 2.59, 2.6, 2.61, 2.62, 2.62, 2.64, 2.83, 2.89], "W": [3.13, 3.14, 3.14, 3.2]}, "guest_Voronoi_volume_A3": 13.7, "largest_move_of_the_host_A": 0.1, "guest_Bader_charge_e": -0.64, "segregation_energy_eV": -0.37}}, {"form": "in place of W, 3.5 Å from the plane", "such_places_per_nm2": 1.41, "r²SCAN": {"site_without_the_guest": {"neighbours": "10 Si at a mean 2.63 Å and 4 W at a mean 3.22 Å", "Voronoi_volume_A3": 13.7}, "guest_to_neighbours_A": {"Si": [2.52, 2.54, 2.58, 2.61, 2.61, 2.61, 2.62, 2.63, 2.79, 3.04], "W": [3.12, 3.15, 3.22, 3.27]}, "guest_Voronoi_volume_A3": 13.9, "largest_move_of_the_host_A": 0.13, "guest_Bader_charge_e": -0.63, "segregation_energy_eV": -0.31}}, {"form": "in place of W, 3.5 Å from the plane (the tightest site)", "such_places_per_nm2": 1.41, "r²SCAN": {"site_without_the_guest": {"neighbours": "10 Si at a mean 2.60 Å and 4 W at a mean 3.21 Å", "Voronoi_volume_A3": 13.3}, "guest_to_neighbours_A": {"Si": [2.46, 2.58, 2.6, 2.61, 2.62, 2.63, 2.63, 2.64, 2.64, 2.75], "W": [3.15, 3.15, 3.19, 3.2]}, "guest_Voronoi_volume_A3": 13.4, "largest_move_of_the_host_A": 0.07, "guest_Bader_charge_e": -0.69, "segregation_energy_eV": -0.09}}], "lowest_form": {"segregation_energy_eV": {"r²SCAN": -1.65, "PBEsol": -1.6, "RPBE": -1.55}, "agreement": "The methods agree on the sign. In r²SCAN, PBEsol and RPBE the interface binds the guest. They span 0.10 eV, or 6% of the largest."}, "cohesion": {"method": "The cell is parted between its two materials by 13 Å of vacuum, with a dipole correction, and relaxed. The change in the work of separation is the guest's energy on the faces less that in its lowest form at the interface (Rice and Wang's measure), so a positive one strengthens it and a negative one embrittles it. This is ideal brittle parting, with no plasticity, and it matters only as far as the guest gathers there. r²SCAN relaxed 3 of the potential's forms on the faces. The two materials stay joined at the cell's second interface.", "lab_check": "This sort missed its lab check, of the sign of a guest's effect on adhesion. With the guest in the lowest form that counted on either face, r²SCAN (in some cases r²SCAN+rVV10) had the right sign in 12 of 13 cases where it lowers a measured adhesion, and in 6 of 11 where it raises one (3 of 11 before we found values on oxides' faces unsound, and stopped counting them). With the guest kept on the wire's face those were 9 of 13 and 9 of 11. Most of the measurements are loose, and a bare face can be far more reactive than a real one.", "doubts": ["Some of these results are doubtful; see the notes after them."], "with_the_guest_on_the_face_of_the_wire": {"form": "in place of W, 0.3 Å beneath the outermost plane of the face of WSi2, though open to the vacuum", "r²SCAN": {"site_without_the_guest": {"neighbours": "8 Si at a mean 2.58 Å and 2 W at a mean 3.15 Å"}, "guest_to_neighbours_A": {"Si": [2.38, 2.38, 2.58, 2.58, 2.58, 2.58, 2.65, 2.65], "W": [3.05, 3.05]}, "largest_move_of_the_host_A": 0.04, "guest_Bader_charge_e": -0.97, "change_in_work_function_eV": 0.18, "segregation_energy_eV": -2.24}, "change_in_work_of_separation_eV_per_guest": {"r²SCAN": -0.59, "PBEsol": -0.53, "RPBE": -0.5}, "at_this_coverage": {"r²SCAN": {"J_m2": -0.13, "percent_of_the_clean_work": -2.8}}, "agreement": "The methods agree on the sign. In r²SCAN, PBEsol and RPBE it lowers the work of separation of the interface. They span 0.09 eV, or 15% of the largest."}, "with_the_guest_on_the_face_of_the_other_material": {"form": "1.8 Å beyond the outermost plane of the face of TaN, with one W site left empty on the other face", "r²SCAN": {"site_without_the_guest": {"neighbours": "8 Si at a mean 2.58 Å and 2 W at a mean 3.15 Å"}, "guest_to_neighbours_A": {"Ta": [2.49, 2.49, 2.49], "N": [3.27]}, "largest_move_of_the_host_A": 0.24, "guest_Bader_charge_e": -0.9, "change_in_work_function_eV": -0.56, "segregation_energy_eV": 0.14}, "change_in_work_of_separation_eV_per_guest": {"r²SCAN": 1.79, "PBEsol": 2.08, "RPBE": 1.48}, "at_this_coverage": {"r²SCAN": {"J_m2": 0.4, "percent_of_the_clean_work": 8.5}}, "agreement": "The methods agree on the sign. In r²SCAN, PBEsol and RPBE it raises the work of this parting, which isn't the easiest. They span 0.60 eV, or 29% of the largest."}, "notes_on_the_results": {"doubts": ["In r²SCAN, on the faces, the cell without the guest is magnetic, which may be an artefact.", "The clean WSi2 parts more easily within itself, so this isn't where the joint would break, and its own atoms may also gain by staying on the other face."]}}, "structure": {"about": "The lowest form at the interface, relaxed in r²SCAN, in Å, from the guest outwards. The interface is normal to z.", "cell": [[9.029, 0.0, 0.0], [4.46, 7.851, 0.0], [-0.123, 0.212, 24.719]], "atoms": "Ru 0.00 0.00 0.00; Si -1.13 -0.64 -1.94; Si 1.15 0.69 -1.93; Si -2.17 1.23 0.57; Si 0.02 -2.51 0.59; Si 2.19 1.24 0.56; Si -0.04 2.55 0.53; Si -2.19 -1.31 0.55; Si 2.20 -1.32 0.54; Ta -0.01 -0.10 2.69; W 1.16 -1.96 -1.90; W -1.14 2.00 -1.90; Si -1.10 -3.24 -1.83; Si -3.38 0.67 -1.83; Si 3.39 -0.63 -1.84; Si 1.12 3.28 -1.84; Ta 1.46 2.52 2.81; Ta -1.54 2.52 2.82; Ta 2.99 -0.09 2.81; Ta -3.04 -0.09 2.82; W 0.01 0.05 -4.17; Ta 1.51 -2.71 2.82; Ta -1.51 -2.72 2.82; W -3.35 -1.93 -1.87; W 3.37 1.97 -1.87; W 2.24 3.90 0.42; W -4.52 -0.01 0.42; W -2.29 3.90 0.41; N 1.48 0.76 4.24; N -1.53 0.76 4.24; N -0.01 -1.86 4.24; Si 0.03 -2.56 -4.14; Si 2.27 -1.26 -4.13; Si -2.25 -1.26 -4.17; Si -2.25 1.36 -4.14; Si -0.02 2.66 -4.14; Si 2.27 1.37 -4.17; Si 4.53 2.63 0.19; Si -4.52 -2.65 0.19; N -0.04 3.37 4.23; N 3.00 -1.85 4.23; N -3.02 -1.86 4.24; Ta -0.02 -0.13 5.63; Ta 4.46 2.51 2.71; Ta -4.48 -2.70 2.70; W -2.22 -3.87 -4.14; W 4.52 0.05 -4.15; W 2.29 -3.88 -4.17; N 2.96 3.38 4.23; N 4.49 0.76 4.23; Ta 1.46 2.49 5.66; Ta -1.55 2.49 5.64; Ta 2.98 -0.13 5.66; Ta -3.03 -0.13 5.65; Ta 1.50 -2.74 5.65; Ta -1.51 -2.74 5.66; Si -1.11 -0.56 -6.44; Si 1.12 0.73 -6.43; Si -4.48 -2.56 -4.14; Si 4.49 2.66 -4.14; W 1.15 -1.89 -6.41; Si -5.64 -3.26 -1.91; Si 5.65 3.31 -1.90; W -1.13 2.04 -6.43; Si -1.11 -3.20 -6.41; N -1.53 0.72 7.07; N 1.47 0.72 7.09; Si -3.38 0.73 -6.41; Si 3.42 -0.56 -6.41; Si 1.12 3.35 -6.40; N -0.02 -1.88 7.09; W -3.37 -1.88 -6.42; W 3.39 2.05 -6.43; Ta 4.47 2.49 5.63; Ta -4.52 -2.74 5.63; N -0.05 3.35 7.07; N 3.00 -1.89 7.08; N -3.03 -1.89 7.09; N 5.98 3.38 4.22; N 2.96 3.35 7.08; N 4.48 0.73 7.08; Ta -0.03 -0.16 8.52; W 0.01 0.10 -8.68; Ta -1.56 2.46 8.48; Ta 1.45 2.46 8.52; Si 0.05 -2.50 -8.64; Si 2.25 -1.21 -8.64; Ta -3.03 -0.16 8.51; Ta 2.99 -0.16 8.53; Ta 1.49 -2.77 8.49; Si -2.25 -1.19 -8.70; Ta -1.52 -2.77 8.54; Si 2.26 1.43 -8.70; Si -5.62 -3.20 -6.43; Si 0.00 2.72 -8.71; Si -2.24 1.42 -8.74; Si 5.64 3.35 -6.43; W -2.23 -3.82 -8.68; W 2.30 -3.82 -8.70; W 4.54 0.13 -8.68; N 5.96 3.35 7.06; Ta 4.46 2.46 8.48; Ta -4.52 -2.78 8.51; N -1.54 0.71 9.92; N 1.48 0.70 9.94; Si -4.49 -2.51 -8.71; N -0.01 -1.92 9.96; Si 4.52 2.73 -8.72; N -0.07 3.29 9.91; N 3.02 -1.92 9.93; N -3.04 -1.92 9.96; N 2.95 3.30 9.95; N 4.48 0.68 9.91; Si -1.14 -0.56 -11.02; Si 1.19 0.72 -11.04; W 1.12 -1.83 -10.92; W -1.01 2.05 -10.93; Si -1.05 -3.14 -10.75; Si 3.37 -0.54 -10.74; Ta 0.00 -0.10 11.39; W -3.41 -1.80 -10.94; Si -3.41 0.86 -11.09; Si 1.16 3.50 -11.04; W 3.37 2.14 -10.95; Ta -1.68 2.51 11.27; Ta 1.41 2.36 11.41; Ta -2.99 -0.21 11.37; Ta 1.52 -2.77 11.33; Ta 3.03 -0.17 11.46; Ta -1.51 -2.83 11.47; N 5.91 3.34 9.85; Ta 4.45 2.41 11.31; Ta -4.51 -2.85 11.38; Si -5.70 -3.10 -11.06; Si 5.68 3.38 -11.19"}, "run_times": ["relaxations with the learned potential PET-MAD, which propose the guest's sites, 3 runs (81 to 135 atoms): 74 to 321 s each on 16 vCPUs (AMD EPYC).", "r²SCAN relaxation, 12 runs (81 to 135 atoms): 44 to 685 s each on 8 vCPUs (AMD EPYC, AMD EPYC 9755, Intel Xeon, Intel Xeon 6975P-C, Intel Xeon Platinum 8488C).", "r²SCAN single point, with a search for lower electronic states, in the DFT code, 4 runs (81 atoms): 234 to 464 s each on 8 vCPUs (AMD EPYC).", "PBEsol stresses of the perfect crystal, for its lattice, in the DFT code (3 atoms): 22 s on 16 vCPUs (AMD EPYC).", "PBEsol single point, with a search for lower electronic states, in the DFT code, 4 runs (81 atoms): 102 to 363 s each on 8 vCPUs (AMD EPYC, Intel Xeon).", "RPBE stresses of the perfect crystal, for its lattice, in the DFT code (3 atoms): 25 s on 16 vCPUs (AMD EPYC).", "RPBE single point, with a search for lower electronic states, in the DFT code, 4 runs (81 atoms): 169 to 335 s each on 8 vCPUs (AMD EPYC, Intel Xeon Platinum 8259CL).", "r²SCAN single point, with a search for lower electronic states, in the DFT code (135 atoms): 793 s on 16 vCPUs (AMD EPYC).", "r²SCAN single point, with a search for lower electronic states, in the DFT code, 11 runs (135 to 432 atoms): 42 to 133 s each on one H100.", "PBEsol single point, with a search for lower electronic states, in the DFT code, 5 runs (135 to 432 atoms): 29 to 63 s each on one H100.", "PBEsol single point, with a search for lower electronic states, in the DFT code, 2 runs (135 atoms): 25 to 65 s each on one H200.", "RPBE single point, with a search for lower electronic states, in the DFT code, 5 runs (135 to 432 atoms): 25 to 78 s each on one H100.", "RPBE single point, with a search for lower electronic states, in the DFT code, 2 runs (135 atoms): 36 to 62 s each on one H200.", "r²SCAN relaxation, in which at least one calculation stopped for want of memory, 5 runs: 534 to 1,877 s each on 8 vCPUs (AMD EPYC, AMD EPYC 9755).", "r²SCAN relaxation (135 atoms): 15 s on one H200.", "r²SCAN relaxation, 5 runs (135 to 432 atoms): 15 to 29 s each on one H100.", "r²SCAN single point, with a search for lower electronic states, in the DFT code (135 atoms): 140 s on one H200."]}